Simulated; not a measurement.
{"formula": "SrInTaO5", "space_group": "C2/c", "property": "refractive index and optical absorption", "method": {"name": "r²SCAN by independent particles, moved to HSE06's gap, without excitons, local fields, phonons or spin–orbit coupling", "program": "dft", "known_error": "In our tests on 54 crystals with direct gaps over 1.2 eV, it missed the refractive index measured below the gap by 3% on average, while Abbe numbers were about a quarter too high, and absorption near the edge was often only half the measured."}, "notes": ["The onsets share the error of HSE06's gap. In our tests on 35 oxides of early transition metals to which it gave over 4 eV, HSE06's gap was always wider than the measured one, mostly an edge of absorption, by 1.0 eV on average.", "The remaining notes are on the crystal's structure and ground state.", "In a wide-gap oxide of Ti, V, Nb, Ta, Mo or W, the gap in r²SCAN is typically 0 to 15% below the measured edge of absorption, by our tests."], "values": {"refractive_index_at_long_wavelengths": 1.93, "electronic_permittivity": 3.74, "refractive_index_at_589_nm": 1.98, "refractive_index_at_589_nm_by_polarisation": {"nearly perpendicular to the bc plane": 1.97, "along b": 1.97, "at 6° from c": 1.99}, "birefringence_at_long_wavelengths": 0.022, "birefringence_at_589_nm": 0.027, "abbe_number": 31, "onset_of_direct_absorption_at_1_per_μm_eV": 4.78, "onset_above_band_gap_eV": 0.42, "onset_of_direct_absorption_at_10_per_μm_eV": 5.34, "direct_absorption_at_589_nm_per_μm": 0, "efficiency_of_an_ideal_solar_cell_0.5_μm_thick_by_direct_absorption_percent": 0.0}, "structure": {"cell": {"a": 7.091, "b": 9.601, "c": 7.678, "beta": 113.99}, "sites": [["Sr", "4e", 0, 0.3234, 0.25], ["In", "4e", 0, 0.6885, 0.25], ["Ta", "4a", 0, 0, 0], ["O", "4e", 0, 0.0516, 0.25], ["O", "8f", 0.0956, 0.196, 0.5801], ["O", "8f", 0.2068, 0.4515, 0.9198]], "relaxed_in": "r²SCAN", "starting_structure": "a guess, made by putting other elements into a known structure and scaling its cell"}, "ground_state": {"method": "r²SCAN", "program": "dft", "energy_above_hull_meV_per_atom": 105, "magnetic_order": "none"}, "notes_on_the_results": {"notes": ["Every transition is moved up by 1.06 eV, which makes the least direct gap 4.39 eV, as in HSE06. The band gap in HSE06 is 4.36 eV, and without phonons nothing is absorbed between the two.", "The transition across r²SCAN's least direct gap, at Γ, is forbidden or nearly so: its Kane energy 2|p|²/m is under 0.01 eV. The first transition at that point whose mean Kane energy is 1 eV or more lies 0.36 eV higher.", "Direct absorption that is under 1 per μm, but can still matter in a thick piece, begins at the least direct gap of 4.39 eV.", "Some polarisation reaches 1 per μm at 4.73 eV, and at 4.95 eV all of them do, a spread of 0.21 eV. The first polarisation lies at 52° from c and the last along b, 90° apart.", "Up to 11 eV, the mean ε₂, smoothed, has a peak of 6.3 at 6.5 eV."]}, "run_times": {"this_property": ["HSE06 single point with band energies (16 atoms, 24 k-points, bands at 3 k-points): 25 s on 16 vCPUs (AMD EPYC).", "r²SCAN single point with independent-particle optics, 2 runs (16 atoms, 84 k-points): 25 s (1 k-point for the optics, 47 empty bands) and 11 min (71 empty bands) on 4 vCPUs (AMD EPYC).", "Together these used 53 vCPU-minutes."]}}